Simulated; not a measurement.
{"formula": "CaLa2Ni2Pt7", "space_group": "R-3m", "property": "orbital make-up of the electronic states", "method": {"name": "r²SCAN, with Löwdin's projections of the states", "program": "our DFT code", "known_error": "In our tests on 61 crystals, our DFT code and VASP agreed within 0.05 eV on a centre and 1 point on a share nine times in ten, but another choice of orbitals often changes a share by 10 to 60% of itself, and typically moves a centre by 0.1 eV, or by 0.3 for an early metal's d and 0.7 for a metal's p."}, "notes": ["Our DFT code projects the states on free atoms' orbitals, made orthogonal by Löwdin's method, and our own script averages over energy, so counts and shares are approximate.", "A shell's centre is the mean energy of the middle 80% of its filled states, over all its element's atoms, and its marks are the means around their 10% and 90% points. Its count includes its share of the bonds, so a formally empty shell has one too.", "Energies are from the Fermi level, and states are counted down to −12 eV, or −17 for La 5d. A shell may have gaps between its marks, so its centre is a mean and needn't be a level. Weight in a distant band can pull a mark far out, and the centre too.", "Densities of states are of both spins, and are converged to about 5%, except beside narrow peaks and in dips. Those at the Fermi level are averaged over about 0.1 eV, so beside a steep edge they take in its tail.", "The rest of the states lies in shells that aren't named, such as most elements' outer s, or in no orbital, as between the atoms. Most metals' empty p shells aren't projected on, so their neighbours' counts and shares take in part of that weight.", "The empty d shell of Ca is projected on for the shares, and not for the counts.", "The d shells of Ca and La are wide enough to take in part of the neighbours' states, so their weight in the filled states and at the Fermi level can be too high.", "The f shell of La is empty in the free atom, so its count is mixed in from other states, and its weight in the filled states and at the Fermi level depends much on the projection.", "These states are calculated without spin–orbit coupling, which would split Pt 5d.", "The remaining notes are on the crystal's structure and ground state.", "r²SCAN can give a metal moments that are too large, or that the real one lacks, and can choose the wrong order."], "caution": "The crystal's structure or ground state is in some doubt; see the notes after the results.", "values": {"filled_shells": {"La 5d": {"electrons_per_atom": 2.2, "centre_eV": -3.33, "lower_mark_eV": -5.9, "upper_mark_eV": -0.7}, "La 4f": {"electrons_per_atom": 0.2, "centre_eV": -2.54, "lower_mark_eV": -4.9, "upper_mark_eV": -0.5}, "Ni 3d": {"electrons_per_atom": 8.8, "centre_eV": -1.69, "lower_mark_eV": -4.0, "upper_mark_eV": -0.6}, "Pt 5d": {"electrons_per_atom": 9.0, "centre_eV": -3.54, "lower_mark_eV": -5.5, "upper_mark_eV": -1.4}}, "states_at_the_fermi_level_per_eV_per_atom": 0.49, "mean_states_per_eV_per_atom_in_ranges_from_the_fermi_level": {"−1.5 to 0 eV": 1.04, "−0.3 to 0 eV": 0.56, "0 to 0.3 eV": 0.58, "0 to 1.5 eV": 0.6}, "shares_at_the_fermi_level_percent": {"Pt 5d": 40, "Ni 3d": 22, "La 5d": 12, "Ca 3d": 2, "La 4f": 2, "the rest": 21}, "states_at_the_fermi_level_per_eV_per_atom_of_its_element": {"Ca 3d": 0.12, "La 5d": 0.36, "La 4f": 0.054, "Ni 3d": 0.65, "Pt 5d": 0.34}}, "structure": {"cell": {"a": 5.43, "c": 25.778}, "sites": [["Ca", "3a", 0, 0, 0], ["La", "6c", 0, 0, 0.1372], ["Ni", "6c", 0, 0, 0.3327], ["Pt", "3b", 0, 0, 0.5], ["Pt", "18h", 0.1657, 0.8343, 0.2556]], "relaxed_in": "r²SCAN", "starting_structure": "a calculated one from the Open Quantum Materials Database"}, "ground_state": {"method": "r²SCAN", "program": "our DFT code", "energy_above_hull_meV_per_atom": 47, "magnetic_order": "antiferromagnetic", "kind_of_order_is_decided_in_this_method": false}, "notes_on_the_results": {"notes": ["Within 1.5 eV of the Fermi level the density of states, per eV and atom and averaged over about 0.1 eV, is highest (1.38) at −1.30 eV. Within 1.5 eV of the Fermi level it is lowest (0.32) at +0.60 eV.", "The remaining notes are on the crystal's structure and ground state.", "The magnetic order is undecided, since the lowest states are too close to rank with confidence."]}, "run_times": {"this_property": ["Our DFT code, r²SCAN single point with density of states, 2 runs (24 atoms, 8×8×8 k-mesh, 14×14×14 k-mesh for the density of states, spin-polarised): 2.7 to 4.7 min each on 16 vCPUs (AMD EPYC).", "Of these, the runs added for the analysis of the shells (methods run: r²SCAN) used 75 vCPU-minutes.", "Of these, the runs added for the analysis of the Fermi level (methods run: r²SCAN) used 43 vCPU-minutes.", "A calculation may also rest on runs that weren't added for it."]}}